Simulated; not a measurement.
{"step": "Al(C2H5)3* → Al(C2H5)2* + C2H5*", "covered_by": "Br*, 8 in the cell, or 5.7 a nm²", "face": "Al₃Ta(110)", "about": "Part of a network of reactions for the thermal atomic layer deposition of Al3Ta on itself. The slab was cut from the crystal at rev-vdW-DF2's lattice (a = 3.846, c = 8.550 Å), and is 8.1 Å thick, with its lowest 57% of atoms held and Al outermost. In rev-vdW-DF2 it had the lowest surface energy of 23 endings of 9 low-index faces that aren't polar, each in its smallest cell, at chemical potentials midway between those of the film's equilibria with its two neighbouring solids. In rev-vdW-DF2's tests of this slab with Cl, CO and an adatom, a finer k-mesh than the energies' moved an energy of adsorption by up to 0.01 eV (0.7%), a wider cell (where the site was the same) by 0.01 eV (0.6%), and more held layers by 0.04 eV (2.3%), where the percentages are of those energies' mean size.", "method": "Plane-wave PAW DFT in our DFT code. rev-vdW-DF2 made the structures and vibrations, from starts that learned potentials proposed, and r²SCAN+rVV10, optB88-vdW and RPBE are single points on those structures. optB88-vdW is close kin to rev-vdW-DF2, so their agreement shows little. RPBE has no dispersion, so it binds large fragments too weakly, to the slab and to each other. A star marks what is adsorbed. Energies are electronic, with no zero-point energy unless they say so. PET-MAD ran with D3 dispersion. The slab is Al66Ta18, with its lowest 48 atoms held, in a cell of 1.40 nm² by 30 Å, with a dipole correction. Its k-mesh is 2×2 shifted for structures and 3×3 for energies, which are extrapolated from a Gaussian smearing of 0.2 eV. Each energy had a search for lower electronic states. rev-vdW-DF2's also tested for a magnet, and the other methods have spin only where it found one. In a bond or a structure the slab's atoms are marked (s) and the layer's (l), and z is from the slab's highest atom under the layer alone. Atoms count as bonded within 1.22 times the sum of their covalent radii plus 0.1 Å, and hollows of different stacking aren't told apart. Wavenumbers are with the slab held still, so by the reduced mass the stretch of a bond to one of its atoms is too low, by up to about half where that atom is much the lighter. The layer is held still too, so the stretch of a heavy atom's bond to one of its light atoms can be several times too low. The layer's copies are spectators, and whatever the equation names is added to them. Every structure has that same count, which stay whole on the slab but are arranged anew, and its energy is taken against the layer alone, as its own search arranged it, which needn't be the lowest way. What is added can squeeze the spectators into the rest of a small cell, which can cost more than on a wide face at this coverage. Only a metal atom that is added, bare or in a complex, may bond to spectators, and not if one of its ligands is their like. Any other bond to one counts as another species, and so as another step. Whether such a layer would form, or last at a process's temperature, isn't tested here. Each reactant and product is at its lowest found, in a cell of its own with the whole layer. But Al(C2H5)3* was sought by landing the free molecule, so a lower form may lie behind a barrier. A path may pass through such a form, and the values still count from the given one.", "the_layer_alone_in_rev-vdW-DF2": {"copies_by_their_bonds": {"Br to 2 Al": 6, "Br to 1 Al": 2}}, "search": "The learned potential PET-MAD began 18 scans and 40 guesses with the bonds half made, tried tops in 80 further arrangements of the spectators, and refined the lowest. Another search began from a low pose of Al(C2H5)3* that DFT had relaxed, and DFT also tried pulling that apart. DFT tried only the lowest few paths, and a lower one may exist. Moves between sites, of the spectators too, are taken to be faster than the step.", "known_errors": ["Against 15 barriers of small molecules on Ru, Rh, Ir and NiAl, derived from measurements (three are those of functionals that match molecular beams, one of them RPBE), the mean absolute error was 0.41 eV (46% of the mean size) in rev-vdW-DF2, 0.50 (55%) in r²SCAN+rVV10, 0.35 (39%) in optB88-vdW and 0.16 (18%) in RPBE. On average rev-vdW-DF2 put the 7 from the gas 0.56 eV (77%) too low, the 5 splittings on the surface 0.29 eV (31%) too low and the 3 recombinations 0.28 eV (22%) too high. In rev-vdW-DF2, 29 differences between them of over 0.2 eV (0.87 on average) were 58% off, and 86% had the right sign. So rev-vdW-DF2 missed our pass mark (0.2 eV and 25%, with differences under 50% off and 85% right in sign). RPBE met it. Trends between faces are barely tested. No measured case had a halogen, a precursor or a large ligand, or was on Mo or a silicide.", "In all 26 whole reactions that were checked against tabulated enthalpies (of metal halides, carbonyls and RuO₄), all four methods put the way from the gaseous precursor to the film too far uphill, by a mean 1.6 to 1.9 eV a molecule (47% to 57% of the mean size). Their spread doesn't show this error, and how it's shared among the steps is unknown.", "That check is of clean faces. Among spectators only two values were checked, water's binding among O on Ru and CO's barrier to burning among O on Rh (with 0.44 of a layer, against the measured 0.5), and the mean absolute error was 0.18 eV (20% of the mean size) in rev-vdW-DF2, 0.33 (37%) in r²SCAN+rVV10, 0.18 (21%) in optB88-vdW and 0.27 (30%) in RPBE. These are too few for a pass.", "A lower arrangement may exist. A fragment that is no step's reactant has seldom had such a start.", "Of 161 random states and tops on covered faces, a search twice as long from another seed found one lower by over 0.1 eV for 29 (18%), by 1.12 eV at most, and only a higher one for 25. It found one for 1 of the 2 that had none.", "In 14 random cases with no spin in the narrower cells, VASP's r²SCAN+rVV10 gave the saddles' heights over their two ends within 0.008 eV of this program's on average (1.0% of their mean size), and 0.04 eV at worst."], "outcome": "On the lowest proposed path DFT couldn't converge this step's saddle, so the barrier is only an estimate, which may be too high or too low. The top is no stationary point: DFT relaxed it with its reacting coordinates held where PET-MAD's path was highest, and with springs on any other bond within the adsorbate that was about to part. ", "top_above_the_reactants_eV": {"clean": {"rev-vdW-DF2": 0.07, "r²SCAN+rVV10": 0.13, "optB88-vdW": 0.05, "RPBE": -0.05}}, "top_above_the_free_molecule_eV": {"clean": {"rev-vdW-DF2": -1.34, "r²SCAN+rVV10": -1.48, "optB88-vdW": -1.34, "RPBE": -0.1}}, "in_rev-vdW-DF2": {"apart": {"Al(C2H5)3*": "C to 1 Al; Al to a spectator's Br"}, "at_the_top": {"bonds_to_the_slab_Å": {"C9–Al(s)": [2.04]}, "own_bonds_Å": {"Al1–C2": 1.96, "C2–C5": 1.54, "C9–C12": 1.53, "Al1–C16": 1.96, "C16–C19": 1.54}, "bader_charge_e": 0.14, "bader_charges_e": {"Al1": 2.17, "C2": -0.7, "C5": 0.04, "C9": -0.6, "C12": 0.02, "C16": -0.69, "C19": 0.03}, "work_function_eV": {"the_layer_alone": 5.44, "with_it": 4.74}, "wavenumbers_cm-1": "14 45 48 61 68 77 83 89 123 134 166 169 188 194 215 221 263 323 422 518 568 611 632 662 869 896 912 914 936 939 967 985 987 1104 1175 1177 1185 1209 1213 1360 1367 1367 1372 1386 1392 1434 1440 1447 1448 1457 1458 2813 2889 2909 2925 2928 2929 2960 2970 2974 2975 2988 2989 2995 2997 2998", "to_the_nearest_spectators_Å": ["Al1–Br(l) 2.38", "H11–Br(l) 2.97", "H17–Br(l) 3.01"], "structure_Å": "Al1 0.00 0.00 4.12; C2 1.58 0.88 4.87; H3 1.98 0.14 5.59; H4 2.36 0.98 4.10; C5 1.31 2.22 5.58; H6 0.55 2.12 6.37; H7 0.96 2.99 4.88; H8 2.23 2.61 6.06; C9 -1.77 2.33 2.03; H10 -2.60 1.65 2.29; H11 -0.83 1.75 2.19; C12 -1.79 3.60 2.88; H13 -0.96 4.27 2.63; H14 -2.73 4.16 2.72; H15 -1.74 3.38 3.96; C16 -1.83 -0.07 4.82; H17 -2.55 0.07 4.00; H18 -1.97 0.79 5.50; C19 -2.13 -1.39 5.56; H20 -3.17 -1.41 5.93; H21 -2.01 -2.27 4.90; H22 -1.48 -1.54 6.43; Al(s) -1.91 2.63 0.02; Br(l) 0.53 -1.77 2.63; Br(l) 1.85 3.02 1.97; Br(l) -3.13 -2.04 1.92"}}, "notes": ["Al(C2H5)3* is bound differently on the clean face (Al to 2 Al and 1 Ta; C to 1 Al (×2)), so the two faces' values are of unlike states.", "On the clean face, the Al–C distance is already 2.75 Å in the minimum before the saddle, which is past what counts as a bond. ", "The two faces' tops are bound in unlike ways, so their difference includes a change of path.", "Where a top lies below the reactants or the products, the barrier is only the rise to the higher of those.", "In RPBE the reactant lies above the free molecule at this structure, so barriers and rates from that state mean little there."], "doubts": ["The barrier to getting through the layer from the gas has no estimate here, and may be what limits this step.", "Some of these results are doubtful; see the notes after them."], "notes_on_the_results": {"doubts": ["In rev-vdW-DF2 3 of 5 starts of Al(C2H5)3* didn't stay as they were. The lowest of those moved an atom of the surface by 1.9 Å, 0.01 eV above the given state.", "In rev-vdW-DF2 1 of 5 starts of Al(C2H5)3* on the clean face didn't stay as they were. The lowest of those became Al(C2H5)2* + C2H5*, 0.01 eV above the given state, which may be short-lived.", "On PET-MAD 37 of 112 starts of Al(C2H5)3* on the clean face broke up, so it may split as it lands. Its state is only the lowest that stayed whole."]}, "run_times": ["a search for a fragment's layers with the learned potential PET-MAD (100 atoms): 2,437 s on 16 vCPUs (AMD EPYC).", "anneals by molecular dynamics, and relaxations with a learned potential, and not DFT (92 atoms): 103 s on one shared H100.", "relaxations with a learned potential, and not DFT (92 atoms): 1 s on one shared H100.", "rev-vdW-DF2 relaxation of a slab in our DFT code, 5 runs (92 atoms): 81 to 241 s each on 16 vCPUs (AMD EPYC, Intel Xeon).", "rev-vdW-DF2 single point on a slab in our DFT code, with a search for lower electronic states, 4 runs (92 to 114 atoms): 55 to 682 s each on 16 vCPUs (AMD EPYC, Intel Xeon).", "a search for a fragment's poses with the learned potential PET-MAD (106 atoms): 1,658 s on 16 vCPUs (AMD EPYC).", "a search for a step's saddles with the learned potential PET-MAD, 3 runs (106 to 114 atoms): 912 to 3,719 s each on 16 vCPUs (AMD EPYC, Intel Xeon).", "a search for a fragment's poses among spectators with the learned potential PET-MAD (114 atoms): 1,041 s on 16 vCPUs (AMD EPYC).", "rev-vdW-DF2 search for a saddle and its ends in our DFT code, with the learned potential PET-MAD choosing the steps, 3 runs (114 atoms): 2,178 to 5,207 s each on 16 vCPUs (AMD EPYC, Intel Xeon).", "r²SCAN+rVV10 single point on a slab in our DFT code, with a search for lower electronic states, 2 runs (92 to 114 atoms): 266 to 479 s each on 16 vCPUs (Intel Xeon).", "optB88-vdW single point on a slab in our DFT code, with a search for lower electronic states, 2 runs (92 to 114 atoms): 75 to 112 s each on 16 vCPUs (Intel Xeon).", "RPBE single point on a slab in our DFT code, with a search for lower electronic states, 2 runs (92 to 114 atoms): 60 to 95 s each on 16 vCPUs (AMD EPYC, Intel Xeon).", "rev-vdW-DF2 force constants of an adsorbate by finite differences in our DFT code, 4 runs (114 atoms): 1,212 to 2,123 s each on 16 vCPUs (Intel Xeon)."]}